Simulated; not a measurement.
{"conductor": "PtAl (B20)", "space_group": "P2_13 (198)", "shape": "a free-standing (100) film with both faces ending in Al and Pt that, as cut, lies 0.92 Å above the next layer, of Al and Pt", "atoms_in_the_bare_cut's_repeat": "Al6Pt6", "nominal_thickness_nm_at_r²SCAN's_lattice": 0.73, "series": ["The (100) films of PtAl (B20) with both faces ending in Al and Pt that, as cut, lies 0.92 Å above the next layer, of Al and Pt", "Conductors' bare films of about 0.7 nm in thickness"], "about": "The ballistic conductance counts the channels that are open along the current, with the atoms at rest. It's the most that this perfect periodic structure could pass, with ideal contacts, and isn't a resistivity: a real line conducts far less once it's longer than a mean free path, and roughness can scatter its surface's states most.", "method": "Plane-wave PAW DFT in VASP, in r²SCAN, PBEsol, RPBE and PBEsol+SOC, at 450 eV, with the datasets Al and Pt, about 15 Å of vacuum and no dipole correction. The structure is r²SCAN's, and in PBEsol and RPBE it's scaled evenly to that method's own bulk volume, without being relaxed again. PBEsol+SOC adds spin–orbit coupling to PBEsol's converged potential, without further self-consistency. The self-consistent run, which gives the work function, has a Gaussian smearing of 0.06 eV, and k-points that span 60 Å or more. In its fixed potential we took the bands and their slopes at 1096 k-points in r²SCAN, on a mesh that is 3 times as fine near the Fermi level. Our own script then continued each level linearly across its cell of that mesh, found the chemical potential at 300 K, and averaged the number of open channels over the electrons' energies. The bulk's values are calculated likewise, along the same direction. The nominal thickness is that of a layer that holds the conductor's atoms at the bulk's mean volume for an atom. The excess energy is at 0 K, over as much of the bulk crystal as its atoms make. 1 fΩ m² is 10⁻¹⁵ Ω m², and one quantum is 77.5 µS.", "structure_found_by": "It's a flat cut through the crystal. It keeps r²SCAN's bulk lattice along its plane, in the shortest repeat. PBEsol relaxed all its atoms, both as cut and from a shaken start with no symmetry. The shaken one ended no lower, to within 5 meV, so r²SCAN then relaxed the other. Longer repeats and other packings weren't searched, so it needn't be the lowest form, and a real film might reconstruct or break up. r²SCAN's relaxation has 0.1 eV of smearing, and k-points that span 40 Å or more. With those it also tried a start with parallel moments and one with mixed signs. No moment of 0.1 μB stayed that lowers the cell by 3 meV, so the final runs start with no spin.", "tests": "Our sums gave free electrons' exact conductance within 1% in one, two and three dimensions, but they can miscount at a node or a small gap, usually upwards, unless the mesh there is very fine. Several metals' bulk conductances are within about 1% of those that a second code, our DFT code, gave by another method, and CoSi's and CuAl2's within 3%. A finer mesh moved most tested bulks' by at most about 1%. In seven films, of Cu, Ru, Mo, NiAl, MoP, CoSi and NbAs, a cutoff of 600 eV, 5 Å more vacuum, denser k-points or a finer mesh for the bands moved r²SCAN's conductance by at most 1.1%, its excess energy by 0.4% and its work function by 0.03 eV (0.7%). ", "lab_check": "The conductance hasn't been checked against measurements. The work functions missed our check, on 24 clean faces of ten elements, in films of 1.5 nm or more, against Derry, Kern and Worth's recommended values (as arXiv:1902.07811 quotes them). On average r²SCAN's were 0.28 eV (5.9%) off, PBEsol's 0.20 eV (4.2%) and RPBE's 0.41 eV (8.7%), mostly too low, where our mark was 5%. Their changes between faces were 38 to 43% off, against a mark of 35%, though about 89% had the right sign.", "results": {"r²SCAN": {"ballistic_conductance_along": {"[010]": {"in_quanta_of_2e2_over_h_per_nm_of_width": 4.26, "per_area_of_the_cross_section_per_fOhm_m2": 0.452, "the_bulk's_per_fOhm_m2": 0.202, "over_the_bulk's": 2.23, "quanta_with_the_chemical_potential_shifted_by_eV": {"-0.2": 4.0, "-0.1": 4.07, "+0.1": 4.55, "+0.2": 4.62}, "conductivity_over_the_bulk's_if_all_states_had_one_lifetime": 1.99}, "[001]": {"in_quanta_of_2e2_over_h_per_nm_of_width": 4.58, "per_area_of_the_cross_section_per_fOhm_m2": 0.485, "the_bulk's_per_fOhm_m2": 0.202, "over_the_bulk's": 2.4, "quanta_with_the_chemical_potential_shifted_by_eV": {"-0.2": 4.86, "-0.1": 4.88, "+0.1": 4.04, "+0.2": 3.85}, "conductivity_over_the_bulk's_if_all_states_had_one_lifetime": 2.23}}, "density_of_states_at_the_chemical_potential_per_eV_and_atom_of_the_conductor": 0.323, "the_bulk's_density_of_states": 0.136, "work_function_eV": 4.57, "excess_energy_eV_per_atom": 0.379, "excess_energy_per_nominal_surface_J_m2": 1.53}, "PBEsol": {"lengths_scaled_by": 0.9981, "ballistic_conductance_along": {"[010]": {"in_quanta_of_2e2_over_h_per_nm_of_width": 4.36, "per_area_of_the_cross_section_per_fOhm_m2": 0.462, "the_bulk's_per_fOhm_m2": 0.209, "over_the_bulk's": 2.21, "quanta_with_the_chemical_potential_shifted_by_eV": {"-0.2": 3.99, "-0.1": 4.04, "+0.1": 4.77, "+0.2": 4.74}, "conductivity_over_the_bulk's_if_all_states_had_one_lifetime": 1.94}, "[001]": {"in_quanta_of_2e2_over_h_per_nm_of_width": 4.71, "per_area_of_the_cross_section_per_fOhm_m2": 0.5, "the_bulk's_per_fOhm_m2": 0.209, "over_the_bulk's": 2.39, "quanta_with_the_chemical_potential_shifted_by_eV": {"-0.2": 4.87, "-0.1": 4.9, "+0.1": 4.18, "+0.2": 3.91}, "conductivity_over_the_bulk's_if_all_states_had_one_lifetime": 2.19}}, "density_of_states_at_the_chemical_potential_per_eV_and_atom_of_the_conductor": 0.356, "the_bulk's_density_of_states": 0.149, "work_function_eV": 4.62, "excess_energy_eV_per_atom": 0.404, "excess_energy_per_nominal_surface_J_m2": 1.64}, "RPBE": {"lengths_scaled_by": 1.0133, "ballistic_conductance_along": {"[010]": {"in_quanta_of_2e2_over_h_per_nm_of_width": 4.51, "per_area_of_the_cross_section_per_fOhm_m2": 0.471, "the_bulk's_per_fOhm_m2": 0.232, "over_the_bulk's": 2.03, "quanta_with_the_chemical_potential_shifted_by_eV": {"-0.2": 4.07, "-0.1": 4.11, "+0.1": 5.0, "+0.2": 4.99}, "conductivity_over_the_bulk's_if_all_states_had_one_lifetime": 1.87}, "[001]": {"in_quanta_of_2e2_over_h_per_nm_of_width": 4.66, "per_area_of_the_cross_section_per_fOhm_m2": 0.487, "the_bulk's_per_fOhm_m2": 0.232, "over_the_bulk's": 2.1, "quanta_with_the_chemical_potential_shifted_by_eV": {"-0.2": 4.82, "-0.1": 4.81, "+0.1": 4.29, "+0.2": 4.11}, "conductivity_over_the_bulk's_if_all_states_had_one_lifetime": 1.99}}, "density_of_states_at_the_chemical_potential_per_eV_and_atom_of_the_conductor": 0.366, "the_bulk's_density_of_states": 0.185, "work_function_eV": 4.43, "excess_energy_eV_per_atom": 0.31, "excess_energy_per_nominal_surface_J_m2": 1.22}, "PBEsol+SOC": {"lengths_scaled_by": 0.9981, "ballistic_conductance_along": {"[010]": {"in_quanta_of_2e2_over_h_per_nm_of_width": 3.87, "per_area_of_the_cross_section_per_fOhm_m2": 0.411, "the_bulk's_per_fOhm_m2": 0.198, "over_the_bulk's": 2.08, "quanta_with_the_chemical_potential_shifted_by_eV": {"-0.2": 3.85, "-0.1": 3.89, "+0.1": 4.5, "+0.2": 4.49}, "conductivity_over_the_bulk's_if_all_states_had_one_lifetime": 1.88}, "[001]": {"in_quanta_of_2e2_over_h_per_nm_of_width": 4.26, "per_area_of_the_cross_section_per_fOhm_m2": 0.453, "the_bulk's_per_fOhm_m2": 0.198, "over_the_bulk's": 2.29, "quanta_with_the_chemical_potential_shifted_by_eV": {"-0.2": 4.53, "-0.1": 4.65, "+0.1": 3.94, "+0.2": 3.51}, "conductivity_over_the_bulk's_if_all_states_had_one_lifetime": 2.21}}, "density_of_states_at_the_chemical_potential_per_eV_and_atom_of_the_conductor": 0.337, "the_bulk's_density_of_states": 0.167}}, "agreement_on_the_conductance_per_area": {"[010]": {"range_across_methods_as_percent_of_their_mean": 13, "it_is": "above the bulk's in every method"}, "[001]": {"range_across_methods_as_percent_of_their_mean": 10, "it_is": "above the bulk's in every method"}}, "inside_the_film": {"about": "In r²SCAN. The shares of the conductance along [010] weigh each state by its projections on the atoms' spheres, which favour d orbitals.", "layers": 6, "spacings_of_the_top_layers_in_the_bulk_and_here_A": [[0.923, 0.704], [1.516, 1.655], [0.923, 0.793]], "percent_of_the_conductance_by_layer_from_the_top": [["AlPt", 18.0], ["AlPt", 18.6], ["AlPt", 13.3], ["AlPt", 13.3], ["AlPt", 18.6], ["AlPt", 18.0]]}, "structure_in_r²SCAN": {"repeat_A": [[4.8774, 0.0, 0.0], [0.0, 4.8774, 0.0]], "currents'_directions": {"[010]": [1.0, 0.0, 0.0], "[001]": [0.0, 1.0, 0.0]}, "atoms_A": [["Pt", 6.551, 4.12, 7.659], ["Al", 5.678, 6.607, 7.631], ["Al", 4.134, 4.091, 8.28], ["Pt", 8.121, 6.513, 8.417], ["Pt", 5.614, 5.668, 10.04], ["Al", 6.586, 8.065, 9.967], ["Al", 8.046, 5.627, 10.833], ["Pt", 4.141, 8.106, 10.76], ["Pt", 6.512, 4.075, 12.383], ["Al", 5.621, 6.53, 12.52], ["Al", 4.077, 4.169, 13.169], ["Pt", 8.082, 6.559, 13.141]]}, "run_times": ["r²SCAN relaxation of a bulk crystal, in VASP, 2 runs (8 atoms): 48 to 188 s each on 16 vCPUs (AMD EPYC).", "r²SCAN bands of a bulk crystal, in VASP (8 atoms): 1,477 s on 32 vCPUs (AMD EPYC).", "PBEsol relaxation of a bulk crystal, in VASP, 2 runs (8 atoms): 23 to 57 s each on 16 vCPUs (AMD EPYC, Intel Xeon).", "PBEsol bands of a bulk crystal, in VASP (8 atoms): 867 s on 32 vCPUs (Intel Xeon).", "RPBE relaxation of a bulk crystal, in VASP, 2 runs (8 atoms): 16 to 48 s each on 16 vCPUs (Intel Xeon).", "RPBE bands of a bulk crystal, in VASP (8 atoms): 452 s on 32 vCPUs (AMD EPYC).", "PBEsol bands with spin–orbit coupling of a bulk crystal, in VASP (8 atoms): 1,218 s on 32 vCPUs (Intel Xeon).", "PBEsol relaxation of a film, in VASP, 2 runs (12 atoms): 251 to 260 s each on 16 vCPUs (AMD EPYC).", "r²SCAN relaxation of a film, in VASP (12 atoms): 911 s on 16 vCPUs (AMD EPYC).", "r²SCAN single point of a film, in VASP, 2 runs (12 atoms): 526 to 1,148 s each on 16 vCPUs (AMD EPYC).", "r²SCAN bands of a film, in VASP (12 atoms): 7,771 s on 16 vCPUs (AMD EPYC).", "r²SCAN single point of a bulk crystal, in VASP (8 atoms): 227 s on 16 vCPUs (AMD EPYC).", "PBEsol bands of a film, in VASP (12 atoms): 4,590 s on 16 vCPUs (AMD EPYC).", "PBEsol single point of a bulk crystal, in VASP (8 atoms): 63 s on 16 vCPUs (Intel Xeon).", "RPBE bands of a film, in VASP (12 atoms): 4,051 s on 16 vCPUs (AMD EPYC).", "RPBE single point of a bulk crystal, in VASP (8 atoms): 135 s on 16 vCPUs (Intel Xeon).", "PBEsol bands with spin–orbit coupling of a film, in VASP (12 atoms): 19,336 s on 16 vCPUs (AMD EPYC)."]}